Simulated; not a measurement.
{"formula": "Na2MnGeSe4", "space_group": "I-4", "property": "Bader charges", "method": {"name": "r²SCAN+rVV10, with Bader's analysis of the density", "program": "our DFT code", "known_error": "In our tests on over 100 crystals, our DFT code's and VASP's mean charges of an element differed by 0.01 e in the median, and by about 0.3 e at most, in perchlorates, where our DFT code's match a calculation with all the electrons."}, "notes": ["A Bader charge is not an oxidation state: in a salt it's usually smaller, and in an alloy it also counts how the atoms share the space.", "Our own script averages the atoms' charges, and gives any maximum of the density on a bond between two like atoms of a non-metal or metalloid to those atoms.", "The remaining notes are on the crystal's structure and ground state.", "Without a U, the gap in r²SCAN+rVV10 of a compound with moments on an open d shell can be several times too narrow.", "r²SCAN+rVV10 can choose the wrong magnetic order, or give one to a crystal that really has none."], "values": {"mean_charges_e": {"Na": 0.86, "Mn": 1.12, "Ge": 1.07, "Se": -0.98}, "mean_basin_volumes_Å3": {"Na": 10.8, "Mn": 15.4, "Ge": 15.4, "Se": 39.4}}, "structure": {"cell": {"a": 6.834, "c": 8.992}, "sites": [["Na", "2a", 0, 0, 0], ["Na", "2c", 0, 0.5, 0.25], ["Mn", "2b", 0, 0, 0.5], ["Ge", "2d", 0, 0.5, 0.75], ["Se", "8g", 0.1916, 0.2743, 0.6147]], "relaxed_in": "r²SCAN+rVV10", "starting_structure": "a calculated one from the Alexandria database"}, "ground_state": {"method": "r²SCAN+rVV10", "program": "our DFT code", "energy_above_hull_meV_per_atom": 28, "magnetic_order": "antiferromagnetic"}, "run_times": {"this_property": ["Our DFT code, r²SCAN+rVV10 single point with Bader charges (16 atoms, 96 k-points, spin-polarised): 2.1 min on 16 vCPUs (Intel Xeon)."]}}